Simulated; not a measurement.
{"formula": "Sr2GaTaO6", "space_group": "I4/m", "property": "point defect", "of": {"defect": "W on Ta's site"}, "method": {"name": "HSE06 supercell at one k-point, with the atoms held where r²SCAN left them after a search in PBEsol, and corrected for its size", "program": "VASP 6.6.1, with our DFT code for the band gap and the permittivities, and pydefect 0.10.1 for the correction", "known_error": "Twenty donors' levels were 0.13 eV from measured ones on average, but the eight deeper than 0.1 eV were 0.3 off and the worst 1.2."}, "notes": ["Charges from +1 to −3 were calculated, in a supercell of 60 atoms whose images lie 9.6 Å apart. There, at one mean-value k-point, away from Γ, VASP relaxed 15 defect structures with PBEsol, and then, with r²SCAN, the best at each charge that the defect held. A relaxation stops, often at its first step in the second functional, once it is predicted to gain under 4 meV more in the first or 8 meV in the second, and that gain is counted. One that runs out of steps may have up to 50 meV left. The size correction (after Kumagai and Oba) uses a static permittivity of 25 to 27 by axis.", "Each charge's spin was chosen at a k-point that splits degenerate levels, and in PBEsol unless another came close there, so a higher one may be the true one. Only the nearest neighbours are listed, so longer bonds may be left out.", "In such a compound of Ta, HSE06's gap may be too wide as well as too narrow, and the levels' depths err with it.", "Spin–orbit coupling is left out, though it is strong in the 5d shell of W, so any level or spin that involves that shell is less sure.", "The remaining notes are on the crystal's structure and ground state.", "In a wide-gap oxide of Ti, V, Nb, Ta, Mo or W, the gap in r²SCAN is typically 0 to 15% below the measured edge of absorption, by our tests.", "With spin–orbit coupling a gap in r²SCAN is usually too narrow, so it needn't be nearer the real one than the gap without."], "caution": "Some of these results are doubtful; see the notes after them.", "values": {"host_band_gap_eV": 5.66, "stable_charges": null, "transition_levels": [{"charges": "+1/0", "above_valence_band_eV": 3.72, "below_conduction_band_eV": 1.94}, {"charges": "0/-1", "above_valence_band_eV": 4.25, "below_conduction_band_eV": 1.41}, {"charges": "-1/-2", "above_valence_band_eV": null, "below_conduction_band_eV": null}]}, "structure": {"cell": {"a": 5.561, "c": 7.927}, "sites": [["Sr", "4d", 0, 0.5, 0.25], ["Ga", "2a", 0, 0, 0], ["Ta", "2b", 0, 0, 0.5], ["O", "4e", 0, 0, 0.2503], ["O", "8h", 0.2222, 0.2777, 0]], "relaxed_in": "r²SCAN", "starting_structure": "a measured one from the Crystallography Open Database"}, "ground_state": {"method": "r²SCAN", "program": "our DFT code", "energy_above_hull_meV_per_atom": 0, "magnetic_order": "none"}, "notes_on_the_results": {"notes": ["VASP then ran HSE06 on five of the defect's structures and on the perfect cell, with the atoms held. Those are the states that were stable in r²SCAN or might become so, with any other spin that lay lowest in PBEsol but that neither of the two could hold, and the hybrid hasn't tested any other charge. The valence-band top is the perfect cell's highest level, moved by r²SCAN's step from its k-point to the true top, and the gap of 5.7 eV is HSE06's by our DFT code. These values leave out spin–orbit coupling, which narrows the ground state's gap by 0.11 eV.", "As the Fermi level rises through the gap, the defect's charge seems to go from +1 to 0, then −1, then −2. (+1/0) lies 3.72 eV above the valence-band top and 1.94 eV below the conduction-band bottom. (0/−1) lies 4.25 eV above the valence-band top and 1.41 eV below the conduction-band bottom. (−1/−2) isn't settled, and came out 5.48 eV above the valence-band top and 0.18 eV below the conduction-band bottom.", "At a charge of +1, it has 6 O at 1.93 Å, where Ta had 6 O at 1.98 Å. At a charge of 0, with one unpaired electron and 81% of the atoms' spin on one W, it has 6 O at 1.92 to 2.00 Å, where Ta had 6 O at 1.98 Å. At a charge of −1, with two unpaired electrons and 87% of the atoms' spin on one W, it has 6 O at 2.01 to 2.07 Å, where Ta had 6 O at 1.98 Å. At a charge of −2, with one unpaired electron and 86% of the atoms' spin on one W, it has 6 O at 2.08 Å, where Ta had 6 O at 1.98 Å.", "Where W has a partly filled d or f shell, its levels are less sure, since its structures and spins come from semilocal functionals, and a hybrid too can misplace such a shell. At a charge of −3 a state with four unpaired electrons lay lowest in PBEsol, but had some of its charge in a band. So the one that was kept, with no unpaired electrons, may be an excited state, and that charge more stable than it seems. That near the conduction-band bottom, and at so high a charge, (−1/−2) may not lie in the gap at all, given the error of the correction for the cell's size.", "These further numbers aren't settled. A state at a charge of −3 isn't counted, since a carrier is held only weakly or loosely, and a distortion that wasn't calculated might trap it. If it is counted, then by HSE06's own states, at +1, 0, −1, −2 and −3, (−1/−3) lies 0.45 eV below the conduction-band bottom. The energy of so spread an electron depends on the cell. At its one k-point, the perfect crystal's lowest empty level lies 0.21 eV above the conduction-band bottom, and the electron gains up to 0.18 eV by exchange with itself. With the Fermi level at (−1/−2), the uncounted state at a charge of −3 lies 0.53 eV below the two that cross there. That leaves the list of stable charges and the level (−1/−2) unsettled."]}, "run_times": {"this_property": ["Our DFT code, HSE06 single point with band energies (10 atoms, 4×4×4 k-mesh, bands at 3 k-points): 24 s on 16 vCPUs (AMD EPYC).", "Our DFT code, r²SCAN single point with band energies (10 atoms, 6×6×6 k-mesh, bands at 4 k-points): 11 s on 4 vCPUs (AMD EPYC).", "Our DFT code, r²SCAN DFPT Γ-point phonons, permittivity and Born charges with their ground state (10 atoms, 4×4×4 k-mesh, further k-points of its own for the field's response): 21 s on 16 vCPUs (Intel Xeon).", "pydefect, finite-size charge corrections, 22 runs: 2 to 3 s each on 4 vCPUs (AMD EPYC), summing to 53 s.", "Its runs, timed or not, include those on the perfect crystal, and the semilocal search for the defect's structures."]}}